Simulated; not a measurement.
{"material": "amorphous SiO₂/largely crystalline HfO₂ with an oxide layer of 75% Yb and 25% Sr", "family": "dipole layers between amorphous silica and largely crystalline hafnia", "design": {"dopant": "Yb", "codopant": "Sr", "share": 25}, "added_cations_1e14_per_cm2": {"Sr": 1.81, "Yb": 5.44}, "method": "Learned potentials made this structure. NEP89 quenched the two films, and PET-MAD relaxed them, and then, with every mass set to 25 u, melted the middle of the stack at 5000 K, held it at 3200 K for 4.5 ps, cooled it to 1400 K in 9 ps and then to 100 K, and relaxed it. r²SCAN in VASP at 420 eV (PAW, Γ point, dipole correction) then relaxed it for up to 12 steps, towards 0.12 eV/Å. Atoms tagged 0 stayed where the potentials put them, and those tagged 2 moved as one body. A threshold shift is the vacuum step of a blank, which is the same stack with a layer of HfO₂, less this stack's. The learned potential is poor for open 4f shells, so it melted Lu in place of Yb, and only the DFT relaxation tells the two apart. There Yb is trivalent, with its 4f electrons held in the core, so their levels are left out of the gap. Our DFT code has no PAW file of Eu, Gd or Yb with 4f in the core, so VASP calculated these cells. The undoped ones are our DFT code's.", "check_against_measurements": "This method missed its check: for six elements, differences between mean shifts were 0.32 V off, where 0.25 was allowed and predicting no change gives 0.44. That supports a large change's direction, and not its size. The other quantities are unchecked. Measured with Sr alone, in other stacks: the most negative of five caps of unknown dose (Kirsch et al., Applied Physics Letters, 2008), whose shifts were 0.25 to 0.6 V in size (Sivasubramani et al., VLSI Symposium 2007). No measured shift was compared for Yb.", "limits": "There is no silicon channel, gate metal or fixed charge, and the layer was put at the interface by hand. The potentials have no explicit long-range electrostatics. PET-MAD's energies favour large dipoles more than r²SCAN's do, so it probably exaggerates differences between layers. The slab's free faces can set its gap. The melt's height is fixed by an assumed volume for each oxide, which the added thickness mostly repeats.", "note": "This is one small glass. Its step scatters from glass to glass by 0.6 to 1.2 V, depending on the layer, so only the mean of many is a prediction. A state's shares are of its weight inside VASP's PAW spheres, and another division would give other shares.", "zero_of_the_shifts": "The blank only adds HfO₂ to HfO₂, which should shift nothing, yet its vacuum step lies 0.26 ± 0.05 V from that of the stack with no layer, for an unknown cause. So the zero of these shifts is unsure by about that much, and those from the blank were mostly more negative than the measured ones.", "threshold_shift_of_all_cells_V": {"mean": -0.468, "standard_error": 0.078, "cells": 127, "mean_from_the_stack_with_no_layer": -0.205}, "r2SCAN": {"vacuum_step_hafnia_less_silica_eV": -1.21, "slab_gap_eV": 3.454, "highest_filled_state_shares": {"O": 0.83, "Si": 0.0, "Hf": 0.0, "Yb": 0.16, "Sr": 0.0}, "lowest_empty_state_shares": {"O": 0.13, "Si": 0.0, "Hf": 0.86, "Yb": 0.0, "Sr": 0.0}, "threshold_shift_V": 0.212, "largest_force_left_eV_per_angstrom": 0.15, "dopants": {"Sr": {"effective_coordination_number": 4.82, "oxygen_bond_angstrom": 2.536, "share_of_its_oxygens_on_Si": 0.56, "share_of_its_oxygens_on_Hf": 0.33}, "Yb": {"effective_coordination_number": 4.59, "oxygen_bond_angstrom": 2.149, "share_of_its_oxygens_on_Si": 0.52, "share_of_its_oxygens_on_Hf": 0.38}}, "Si_O_Si_bridges": 42, "oxygens_on_one_Si": 12, "O_O_bonds": 0}, "structure_from_the_learned_potentials": {"cell_angstrom": [10.5, 10.5, 29.0], "elements": "O O Si Si Si Si O Si O O O Si O O O O O O O O Si Si Si Si O O O O O O O Si O O O O O O Si O Si O O O Si Si Si Si O O Si Si Si O O O Si O O O O O O Si Si Si O O O O O O Hf O O O Hf O Hf O O Hf Hf O Hf O O O O Hf O Hf Hf O O O O O O O O O O O O O O O O Hf O O Hf Hf O Hf O O O O Hf Hf Hf O Hf Hf Hf Hf O O O O O O Hf O O O O Hf Hf O O Hf Yb O O O O O Sr O O Sr O Yb Yb Yb O O O Yb Yb", "tags": "0100001111100111010100100100001000100110110110111110111110110001001100001121112222212221222111221122212121111112122221121212122112112221121121211111111111111111111", "positions_angstrom": [[1.488, 1.186, 6.878], [3.442, 1.417, 9.722], [5.208, 3.607, 6.222], [2.001, 6.512, 8.443], [0.108, 1.765, 7.572], [2.524, 10.424, 6.652], [8.808, 3.896, 11.682], [5.778, 7.464, 14.437], [2.214, 3.23, 10.796], [3.213, 8.131, 12.107], [5.054, 6.069, 14.922], [10.142, 4.735, 7.872], [2.964, 9.984, 8.171], [9.843, 0.142, 12.756], [4.373, 9.43, 10.104], [2.362, 1.788, 15.01], [0.076, 7.246, 5.078], [8.226, 9.697, 14.628], [6.92, 10.474, 6.09], [4.69, 8.558, 14.873], [5.449, 0.636, 6.424], [6.545, 5.991, 6.363], [3.706, 4.043, 11.2], [3.738, 6.014, 6.087], [5.057, 3.62, 7.838], [7.634, 6.072, 10.977], [7.717, 6.801, 5.608], [5.443, 2.107, 5.745], [2.614, 6.814, 5.254], [1.752, 9.341, 5.72], [0.641, 8.529, 11.836], [5.653, 4.68, 8.901], [9.348, 0.839, 7.063], [1.266, 7.563, 7.446], [9.578, 9.986, 10.234], [9.539, 5.99, 7.052], [3.376, 6.123, 7.672], [2.538, 7.207, 9.815], [8.125, 4.613, 10.433], [9.103, 8.836, 6.193], [3.806, 7.972, 10.633], [0.628, 1.883, 9.12], [10.342, 3.314, 7.092], [7.086, 0.593, 10.368], [6.659, 7.313, 11.34], [9.23, 7.217, 6.007], [1.89, 1.748, 10.177], [0.106, 10.047, 11.478], [4.361, 4.78, 9.889], [6.803, 3.938, 9.792], [8.893, 0.511, 13.995], [4.172, 0.146, 9.049], [1.83, 8.314, 12.981], [1.92, 9.626, 13.846], [9.247, 4.651, 9.236], [1.677, 7.003, 13.939], [8.553, 8.27, 15.347], [7.96, 9.428, 8.287], [1.365, 0.552, 11.146], [7.438, 8.577, 10.769], [6.523, 4.466, 5.796], [3.907, 4.44, 5.659], [3.986, 0.092, 5.904], [7.962, 9.847, 9.901], [1.427, 7.761, 5.83], [8.323, 10.082, 6.861], [4.769, 3.108, 11.956], [3.094, 5.097, 12.222], [5.176, 6.732, 5.896], [1.083, 5.178, 8.483], [6.45, 5.825, 8.014], [5.37, 0.556, 8.044], [7.513, 1.487, 19.796], [6.134, 7.751, 18.752], [7.543, 4.326, 22.1], [9.004, 8.073, 19.625], [5.628, 9.711, 18.685], [9.348, 5.574, 20.224], [7.544, 8.107, 23.478], [0.548, 6.86, 21.897], [4.043, 4.332, 22.109], [5.794, 5.442, 22.383], [4.042, 8.11, 23.484], [9.109, 8.65, 16.824], [5.794, 0.198, 22.391], [0.543, 4.331, 22.109], [9.293, 1.561, 23.871], [5.825, 5.701, 20.303], [2.292, 1.566, 23.878], [4.043, 2.862, 23.502], [5.794, 1.563, 23.869], [0.407, 7.032, 19.801], [7.51, 6.62, 19.698], [8.281, 4.676, 15.117], [2.294, 9.258, 23.915], [2.293, 4.01, 23.922], [4.881, 0.513, 13.274], [2.177, 5.269, 15.967], [9.29, 4.006, 23.92], [0.546, 9.585, 22.099], [4.036, 1.613, 21.916], [3.846, 8.768, 19.316], [2.292, 6.816, 23.862], [3.975, 4.457, 18.841], [7.542, 1.608, 21.914], [2.608, 9.282, 16.554], [0.373, 4.217, 13.748], [7.815, 5.411, 18.071], [6.237, 2.654, 18.99], [4.151, 6.642, 19.574], [9.071, 2.635, 19.185], [4.031, 6.861, 21.898], [9.482, 9.637, 18.449], [0.545, 8.108, 23.483], [5.795, 9.254, 23.91], [2.293, 0.204, 22.396], [7.543, 9.581, 22.092], [2.227, 6.067, 20.119], [0.88, 8.777, 18.958], [4.042, 9.585, 22.099], [0.903, 2.016, 16.221], [0.543, 2.861, 23.503], [2.178, 4.806, 17.945], [9.294, 6.811, 23.851], [0.529, 1.79, 19.822], [9.293, 5.442, 22.383], [2.293, 5.448, 22.387], [2.492, 9.942, 18.393], [5.927, 0.171, 20.312], [5.796, 4.008, 23.921], [9.437, 0.381, 20.225], [2.119, 0.623, 20.099], [5.792, 6.814, 23.849], [0.545, 1.613, 21.916], [7.543, 2.859, 23.499], [9.539, 7.304, 14.605], [0.371, 6.019, 18.054], [9.292, 9.251, 23.908], [0.516, 0.729, 17.887], [4.562, 2.758, 17.932], [9.295, 0.198, 22.392], [2.504, 2.798, 17.44], [7.542, 6.854, 21.895], [9.574, 4.391, 18.417], [3.55, 10.494, 14.685], [3.371, 6.635, 17.75], [5.298, 3.522, 16.316], [7.768, 1.55, 13.439], [0.887, 3.687, 19.313], [7.063, 7.511, 15.505], [0.81, 5.289, 11.684], [10.482, 3.768, 16.703], [5.193, 7.126, 10.653], [3.568, 3.901, 14.318], [9.776, 1.464, 15.013], [8.978, 3.364, 13.714], [6.653, 5.184, 16.206], [3.087, 7.307, 15.734], [6.396, 7.452, 12.944], [7.561, 10.494, 18.324], [4.33, 0.561, 17.874], [0.154, 5.632, 15.212], [6.102, 1.459, 12.053]]}, "structure_after_r2SCAN": {"cell_angstrom": [10.5, 10.5, 29.0], "elements": "O O Si Si Si Si O Si O O O Si O O O O O O O O Si Si Si Si O O O O O O O Si O O O O O O Si O Si O O O Si Si Si Si O O Si Si Si O O O Si O O O O O O Si Si Si O O O O O O Hf O O O Hf O Hf O O Hf Hf O Hf O O O O Hf O Hf Hf O O O O O O O O O O O O O O O O Hf O O Hf Hf O Hf O O O O Hf Hf Hf O Hf Hf Hf Hf O O O O O O Hf O O O O Hf Hf O O Hf Yb O O O O O Sr O O Sr O Yb Yb Yb O O O Yb Yb", "tags": "0100001111100111010100100100001000100110110110111110111110110001001100001121112222212221222111221122212121111112122221121212122112112221121121211111111111111111111", "positions_angstrom": [[1.488, 1.186, 6.878], [3.453, 1.434, 9.707], [5.208, 3.607, 6.222], [2.001, 6.512, 8.443], [0.108, 1.765, 7.572], [2.524, 10.424, 6.652], [8.81, 3.939, 11.685], [5.868, 7.633, 14.414], [2.231, 3.275, 10.779], [3.254, 8.173, 12.09], [5.12, 6.255, 14.907], [10.142, 4.735, 7.872], [2.964, 9.984, 8.171], [9.861, 0.203, 12.728], [4.399, 9.422, 10.077], [2.452, 1.972, 14.939], [0.076, 7.246, 5.078], [8.269, 9.866, 14.647], [6.92, 10.474, 6.09], [4.797, 8.751, 14.827], [5.449, 0.636, 6.424], [6.545, 5.991, 6.363], [3.691, 4.119, 11.182], [3.738, 6.014, 6.087], [5.057, 3.62, 7.838], [7.671, 6.124, 10.947], [7.717, 6.801, 5.608], [5.443, 2.107, 5.745], [2.614, 6.814, 5.254], [1.752, 9.341, 5.72], [0.681, 8.591, 11.828], [5.653, 4.68, 8.901], [9.348, 0.839, 7.063], [1.266, 7.563, 7.446], [9.616, 10.007, 10.206], [9.539, 5.99, 7.052], [3.376, 6.123, 7.672], [2.558, 7.215, 9.807], [8.13, 4.648, 10.432], [9.103, 8.836, 6.193], [3.835, 7.973, 10.62], [0.644, 1.92, 9.111], [10.342, 3.314, 7.092], [7.164, 0.672, 10.333], [6.698, 7.366, 11.322], [9.23, 7.217, 6.007], [1.908, 1.791, 10.164], [0.129, 10.1, 11.459], [4.35, 4.816, 9.859], [6.798, 3.954, 9.819], [8.951, 0.65, 13.968], [4.172, 0.146, 9.049], [1.885, 8.405, 12.958], [2.018, 9.728, 13.802], [9.246, 4.661, 9.234], [1.734, 7.12, 13.949], [8.636, 8.431, 15.325], [7.96, 9.428, 8.287], [1.384, 0.604, 11.135], [7.454, 8.637, 10.749], [6.523, 4.466, 5.796], [3.907, 4.44, 5.659], [3.986, 0.092, 5.904], [7.999, 9.891, 9.883], [1.427, 7.761, 5.83], [8.323, 10.082, 6.861], [4.767, 3.235, 11.975], [3.062, 5.214, 12.151], [5.176, 6.732, 5.896], [1.083, 5.178, 8.483], [6.45, 5.825, 8.014], [5.37, 0.556, 8.044], [7.651, 1.714, 19.664], [6.289, 8.011, 18.656], [7.676, 4.591, 21.965], [9.161, 8.296, 19.536], [5.781, 9.954, 18.562], [9.483, 5.816, 20.115], [7.677, 8.372, 23.344], [0.682, 7.126, 21.763], [4.177, 4.597, 21.975], [5.927, 5.708, 22.249], [4.175, 8.375, 23.35], [9.228, 8.802, 16.789], [5.927, 0.464, 22.257], [0.677, 4.596, 21.975], [9.426, 1.826, 23.737], [5.96, 5.97, 20.186], [2.426, 1.831, 23.744], [4.176, 3.127, 23.368], [5.927, 1.828, 23.735], [0.54, 7.254, 19.68], [7.65, 6.867, 19.583], [8.343, 4.872, 15.094], [2.427, 9.524, 23.781], [2.426, 4.276, 23.788], [4.968, 0.623, 13.167], [2.273, 5.454, 15.941], [9.423, 4.272, 23.786], [0.679, 9.85, 21.965], [4.169, 1.878, 21.782], [3.998, 9.005, 19.215], [2.425, 7.081, 23.728], [4.142, 4.657, 18.717], [7.675, 1.874, 21.779], [2.731, 9.476, 16.494], [0.402, 4.377, 13.723], [7.952, 5.64, 17.99], [6.376, 2.849, 18.83], [4.293, 6.915, 19.477], [9.202, 2.891, 19.146], [4.165, 7.126, 21.764], [9.627, 9.85, 18.363], [0.678, 8.374, 23.349], [5.929, 9.519, 23.776], [2.427, 0.469, 22.262], [7.677, 9.846, 21.958], [2.37, 6.291, 20.003], [1.027, 8.995, 18.862], [4.175, 9.851, 21.965], [0.998, 2.222, 16.145], [0.676, 3.126, 23.369], [2.33, 5.01, 17.904], [9.428, 7.076, 23.716], [0.654, 2.022, 19.704], [9.427, 5.707, 22.248], [2.426, 5.714, 22.253], [2.636, 10.158, 18.311], [6.065, 0.406, 20.191], [5.93, 4.273, 23.787], [9.57, 0.613, 20.11], [2.248, 0.864, 19.989], [5.925, 7.079, 23.715], [0.678, 1.878, 21.782], [7.676, 3.124, 23.365], [9.61, 7.479, 14.546], [0.502, 6.224, 17.953], [9.425, 9.517, 23.774], [0.627, 0.943, 17.792], [4.673, 2.943, 17.826], [9.428, 0.463, 22.258], [2.602, 2.998, 17.37], [7.675, 7.12, 21.761], [9.696, 4.617, 18.332], [3.633, 10.67, 14.611], [3.517, 6.854, 17.671], [5.392, 3.676, 16.203], [7.825, 1.684, 13.416], [1.006, 3.921, 19.219], [7.147, 7.672, 15.491], [0.786, 5.375, 11.613], [10.536, 3.94, 16.622], [5.228, 7.134, 10.658], [3.641, 4.109, 14.278], [9.866, 1.613, 14.96], [9.026, 3.499, 13.744], [6.724, 5.364, 16.191], [3.182, 7.493, 15.677], [6.478, 7.539, 12.926], [7.712, 10.72, 18.222], [4.457, 0.77, 17.758], [0.247, 5.818, 15.174], [6.181, 1.626, 11.982]]}, "run_times": ["melt and quench of 2 cells with the learned potential PET-MAD, 64 runs (163 atoms): 2,283 to 5,986 s each on 4 vCPUs (AMD EPYC, Intel Xeon).", "r²SCAN relaxation in VASP, 127 runs (163 atoms): 1,312 to 5,011 s each on 16 vCPUs (AMD EPYC, Intel Xeon).", "HSE06 single point in VASP, 4 runs (163 atoms): 970 to 1,998 s each on 16 vCPUs (AMD EPYC)."]}